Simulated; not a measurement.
{"formula": "LaY5Mg4", "space_group": "P4/mmm", "property": "orbital make-up of the electronic states", "method": {"name": "r²SCAN, with Löwdin's projections of the states", "program": "our DFT code", "known_error": "In our tests on 61 crystals, our DFT code and VASP agreed within 0.05 eV on a centre and 1 point on a share nine times in ten, but another choice of orbitals often changes a share by 10 to 60% of itself, and typically moves a centre by 0.1 eV, or by 0.3 for an early metal's d and 0.7 for a metal's p."}, "notes": ["Our DFT code projects the states on free atoms' orbitals, made orthogonal by Löwdin's method, and our own script averages over energy, so counts and shares are approximate."], "caution": "Some of these results are doubtful; see the notes after them.", "values": {"filled_shells": null, "shares_at_the_fermi_level_percent": null}, "structure": {"cell": {"a": 3.785, "c": 20.504}, "sites": [["La", "1a", 0, 0, 0], ["Y", "1d", 0.5, 0.5, 0.5], ["Y", "2h", 0.5, 0.5, 0.1229], ["Y", "2h", 0.5, 0.5, 0.3109], ["Mg", "2g", 0, 0, 0.2171], ["Mg", "2g", 0, 0, 0.4051]], "relaxed_in": "r²SCAN", "starting_structure": "a calculated one from the Alexandria database"}, "ground_state": {"method": "r²SCAN", "program": "our DFT code", "energy_above_hull_meV_per_atom": 18, "magnetic_order": "ferrimagnetic", "kind_of_order_is_decided_in_this_method": false}, "notes_on_the_results": {"notes": ["A run for this analysis departs from the ground state's: a moment differs by 0.21 μB. So one of the two isn't converged, or they are in different states. For that reason its figures, which follow, don't count as the crystal's values. Filled states per atom, of the shells that this analysis covers, with their centre, and in brackets their mean energies around the 10% and the 90% mark: La 5d, 2.6 electrons at −0.81 eV (−1.80 to −0.16); La 4f, 0.1 electrons at −0.40 eV (−1.18 to −0.08); Y 4d, 2.3 electrons at −1.00 eV (−2.65 to −0.16). Energies are from the Fermi level, and states are counted down to −12 eV, or −17 for La 5d and Y 4d. A shell may have gaps between its marks, and a little weight in a distant band can pull either one far out. The d shells of La and Y are wide enough to take in part of their neighbours' states, so their counts can be too high. The f shell of La is empty in the free atom, so what is counted in it is mixed in from other states, and depends much on the projection.", "A run for this analysis departs from the ground state's: a moment differs by 0.21 μB. So one of the two isn't converged, or they are in different states. For that reason its figures, which follow, don't count as the crystal's values. States at the Fermi level, per eV and per atom of each element: La 5d 1.495, La 4f 0.129 and Y 4d 1.406. So the states there are 13% La 5d, 1% La 4f, 62% Y 4d and 23% in other orbitals. The d shells of La and Y are wide enough to take in part of their neighbours' states, so their shares can be too high. All the states, of both spins, per eV and atom: 1.130 at the Fermi level. Below it they average 1.266 over 0.3 eV and 0.961 over 1.5 eV, and above it 0.968 and 0.901. Within 1.5 eV of the Fermi level, and averaged over about 0.1 eV, that density is highest (1.34) at −0.20 eV. It is lowest (0.56) at the lower end of that range.", "The remaining notes are on the crystal's structure and ground state.", "The magnetic order is undecided, since the lowest states are too close to rank with confidence. DFT often gives a metal weak moments that the real one lacks, so this one's may not be real."]}, "run_times": {"this_property": ["Our DFT code, r²SCAN single point with density of states, 2 runs (10 atoms, 1,156-point k-mesh for the density of states, spin-polarised): 3.7 min (243 k-points) and 6.0 min (588 k-points) on 16 vCPUs (AMD EPYC)."]}}